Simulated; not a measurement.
{"formula": "SrMgF4", "space_group": "P2_1", "property": "a calculation that gave no result", "of": "relaxed structure and ground state", "method": {"name": "r²SCAN", "program": "ABINIT 10.8.3", "in_general": "The crystal is relaxed with density functional theory in ABINIT, a plane-wave PAW code, using r²SCAN, a meta-GGA functional, with spin. DFT starts from a learned potential's guess (PET-MAD or PET-OMat) where that lies near the starting structure, and from the starting structure too where the guess goes far. A few collinear magnetic orders are tried wherever a moment survives, and the relaxation keeps the starting symmetry unless such an order lowers it. All this is at 0 K, for perfectly ordered crystals, without zero-point energy, spin–orbit coupling, a Hubbard U or long-range dispersion forces. ABINIT's PAW files are the JTH set, which was made with PBE."}, "notes": ["Its times may leave out other runs that it had begun."], "structure": {"relaxed_in": null, "starting_structure": "a measured one from the Crystallography Open Database", "before_relaxation": {"space_group": "P2_1", "cell": {"a": 7.493, "b": 16.925, "c": 7.825, "beta": 105.04}, "sites": [["Sr", "2a", 0.1619, 0, 0.1651], ["Sr", "2a", 0.1635, 0.6701, 0.6649], ["Sr", "2a", 0.1692, 0.3342, 0.6655], ["Sr", "2a", 0.1836, 0.6773, 0.1689], ["Sr", "2a", 0.2084, 0.0159, 0.6802], ["Sr", "2a", 0.2217, 0.3509, 0.1805], ["Mg", "2a", 0.329, 0.8571, 0.4579], ["Mg", "2a", 0.3296, 0.8553, 0.9568], ["Mg", "2a", 0.3317, 0.1908, 0.9597], ["Mg", "2a", 0.3367, 0.1904, 0.4568], ["Mg", "2a", 0.3366, 0.5228, 0.4621], ["Mg", "2a", 0.3408, 0.523, 0.9577], ["F", "2a", 0.0934, 0.9186, 0.8749], ["F", "2a", 0.0952, 0.5835, 0.3906], ["F", "2a", 0.0993, 0.922, 0.4246], ["F", "2a", 0.1006, 0.2561, 0.9221], ["F", "2a", 0.1079, 0.2565, 0.3804], ["F", "2a", 0.1103, 0.5874, 0.9095], ["F", "2a", 0.1631, 0.7637, 0.4274], ["F", "2a", 0.1717, 0.0972, 0.4035], ["F", "2a", 0.1715, 0.4314, 0.9036], ["F", "2a", 0.1778, 0.0958, 0.9344], ["F", "2a", 0.2035, 0.4248, 0.4416], ["F", "2a", 0.2036, 0.7564, 0.9114], ["F", "2a", 0.2838, 0.1893, 0.6962], ["F", "2a", 0.2872, 0.8586, 0.1963], ["F", "2a", 0.3337, 0.5418, 0.7102], ["F", "2a", 0.3437, 0.5101, 0.2099], ["F", "2a", 0.3753, 0.867, 0.719], ["F", "2a", 0.3776, 0.2042, 0.2174], ["F", "2a", 0.4252, 0.97, 0.4613], ["F", "2a", 0.4286, 0.966, 0.0008], ["F", "2a", 0.4302, 0.3029, 0.9537], ["F", "2a", 0.4351, 0.6329, 0.4534], ["F", "2a", 0.4467, 0.297, 0.5192], ["F", "2a", 0.4481, 0.6293, 0.0251]]}}, "notes_on_the_results": {"notes": ["The electrons did not reach self-consistency."]}, "run_times": {"this_calculation": ["The learned potential PET-MAD, first guess at the structure, which DFT may not use (72 atoms): 14 s on 4 vCPUs (Intel Xeon).", "ABINIT, r²SCAN single point, 2 runs (72 atoms): 34 min (6 k-points, spin-polarised, light settings) and 39 min (20 k-points) on 16 vCPUs (Intel Xeon).", "The learned potential PET-OMat, finite-difference Hessian to precondition DFT's relaxation (72 atoms): 33 s on 4 vCPUs (Intel Xeon).", "ABINIT, r²SCAN relaxation (72 atoms, 6 k-points, 5 steps): 2.9 h on 16 vCPUs (Intel Xeon).", "ABINIT, r²SCAN single point with band energies, with its SCF unconverged, 3 runs (72 atoms): from 5.5 h (12 k-points) to 5.6 h (20 k-points) on 16 vCPUs (Intel Xeon), summing to 17 h.", "ABINIT, check of an input that wasn't run, unfinished: 2 s on 16 vCPUs (Intel Xeon).", "Together these used 331 vCPU-hours."]}}